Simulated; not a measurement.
{"property": "hyperfine couplings of a paramagnetic defect, as ESR and ENDOR would see them", "host": "zinc-blende GaP", "formula": "GaP", "defect": "vanadium (V, which isn't a vacancy) on a site of Ga", "symbol": "V_Ga", "charge": -1, "spin_S": "3/2", "method": "Every coupling is calculated by DFT, and not measured, in the plane-wave PAW program VASP 6.6.1 (a patched build), with the tensors as in Szász, Hornos, Marsman and Gali (Phys. Rev. B 88, 075202). Each is under its method's name: the screened hybrid HSE06; DD-PBE0, an unscreened hybrid with a share of 1/ε∞ = 0.107 of exact exchange (with ε∞ from r²SCAN in our DFT code); the meta-GGA r²SCAN; or the GGA PBEsol. With less exact exchange a trapped carrier tends to spread further. The cell has 216 sites, on r²SCAN's lattice from our DFT code, with one mean-value k-point, a cutoff of 400 eV and the PAW files Ga_GW, P_GW and V_pv. The starting structure and the spin came from an earlier search over sites, shapes and spins, in r²SCAN and HSE06 in our DFT code. HSE06 relaxed it at that spin, aiming at forces under 0.05 eV/Å. Each method was then made self-consistent at that one structure and spin, from HSE06's orbitals. To show the one k-point's error, which is probably smaller in the hybrids, PBEsol was also run on a 2×2×2 Monkhorst–Pack mesh. The contact term includes VASP's perturbative term for the core's polarisation at V, which VASP finds with a GGA's potential in every method. It leaves out the frozen core's polarisation at Ga and P. No quadrupole coupling is given for Ga, as the field gradient there depends too much on the PAW file or on spin–orbit coupling. No zero-field splitting is given, since this method can't give one for spins on heavier atoms or on separate anions. The calculation is scalar-relativistic, with no spin–orbit coupling, and so has no g shift and no orbital term. It has no vibrations either. Nuclear spins, moments and abundances are from EasySpin's table, after Stone (IAEA INDC(NDS)-0658 and 0650). For V the quadrupole moment is from Stone's later table (INDC(NDS)-0833).", "lab_check": "For transition-metal guests' own nuclei, the method missed its check against 28 measured couplings: HSE06's median error in a coupling's size was 39%, with 8 within 30%. DD-PBE0's was 39%, r²SCAN's 51% and PBEsol's 48%. Even the 16 d³ and d⁵ ions of V to Fe, which have little orbital moment, were all too small in size in HSE06, by 30 to 57%. The 5 d⁷ and d⁸ ions of Co, Ni and Cu, whose orbital term is left out, were all too large, by 15 to 216%. For nuclei other than transition-metal guests' own, the method passed its check against 73 measured couplings of 45 centres: HSE06's median error in a coupling's size was 7%, with 65 within 30%. DD-PBE0's was 7%, r²SCAN's 10% and PBEsol's 19%. HSE06's median error in 16 measured quadrupole couplings' sizes was 8%, and 58 of 71 centres had the point group of their source's model. Signs weren't checked, and many of the measured values were read from abstracts or from others' tables. Another 8 measured centres have no finished calculation.", "known_error": "In tests in HSE06 on a few centres, the largest coupling of the atom with the most spin changed by up to 7% in a cell twice as large (5 centres, in SiC, AlN, Si₃N₄ and HfO₂), by up to 3% with a higher cutoff and finer grids (9 centres), and by under 1% when relaxed further (10). In the first two of those tests, weaker couplings changed by up to 11% and 6%. All of those were at the Γ point. For five more centres in smaller cells of InGaZnO₄, In₂O₃ and ZnO, three of them at a mean-value point, the higher cutoff and finer grids changed none by over 4%. In narrower gaps the spin reaches further, and the errors are larger: for Se⁺ in Si, in PBEsol, 512 sites on a mesh changed the nearest Si's coupling by about 20%, and a weaker one by over a factor of two. Each PAW file was tested on a few small radicals or free ions, against all-electron X2C in PySCF in the same functional, with the coupling's operator by our own code. Each isotope below has VASP's error in a for the worst test with s-like spin, and for the worst with pure p or d spin, whose a comes from polarisation alone, where there was such a test. Those errors are percentages of the all-electron HSE06 value, and a positive one lies on the side away from zero. With p or d spin, much of r²SCAN's and PBEsol's difference from HSE06 in a is this error in the core's treatment, so b and the atoms' spins compare the functionals more fairly. The field gradients weren't tested in that way. Quadrupole couplings of B, Zn, Ga, Ge and In may be somewhat off. Searching 47 defects again, with three times the random moves, found a state that was over 0.1 eV lower at 5 of their 154 stable charges (3%), all in oxides.", "definitions": "Couplings are for H = S·A·I, with the state's whole spin S, and include the sign of the isotope's magnetic moment. The isotropic part a is the contact term. The axial part b is half of the dipolar principal value of largest size, so an axial tensor has a + 2b along its axis and a − b across it. At g = 2, 28.0 MHz splits a line by 1 mT. Vzz is the electric field gradient's principal value of largest size, and η is |Vxx − Vyy|/|Vzz|. In the methods other than HSE06, b and Vzz are from the principal values whose axes lie nearest to HSE06's. An atom's spin is the net spin, in electrons, of all the space that is nearer to it than to any other atom, so a vacancy's is shared among its neighbours. The parts by angular momentum are those within its PAW sphere, which misses much of a diffuse orbital and can take in some of a neighbour's. Places are in Å from the defect's middle. They and the axes are in the Cartesian frame of the primitive cell below. A small v is a vacancy.", "notes": ["Spin lies in the d shell of V. Except in high-spin d⁵ and octahedral d³, the missing orbital term can change its couplings by up to a factor of three, or even their sign."], "structure_in_HSE06": {"in_words": "One V lies on a 4-fold site of Ga, with 4 P at 2.41 Å.", "atoms_as_element_x_y_z_spin": ["V 0.00 0.00 0.00 2.67", "P -1.39 1.39 -1.39 0.01", "P 1.46 1.25 1.46 0.01", "P -1.25 -1.46 1.46 0.01", "P 1.46 -1.46 -1.25 0.01"]}, "spin_on_all_atoms_by_element": {"HSE06": {"Ga": 0.21, "P": 0.12, "V": 2.67}, "DD-PBE0": {"Ga": 0.25, "P": 0.18, "V": 2.56}, "r²SCAN": {"Ga": 0.27, "P": 0.18, "V": 2.56}, "PBEsol": {"Ga": 0.34, "P": 0.26, "V": 2.41}, "PBEsol on the mesh": {"Ga": 0.32, "P": 0.26, "V": 2.42}}, "isotopes": {"⁵¹V": {"I": "7/2", "γ/2π_MHz/T": 11.213, "Q_barn": -0.052, "natural_abundance_percent": 99.75, "tests_on_radicals": {"with pure d spin": {"all_electron_a_in_HSE06_MHz": -278, "VASP's_error_percent": {"HSE06": 1, "PBEsol": 5}}}}, "⁶⁹Ga": {"I": "3/2", "γ/2π_MHz/T": 10.248, "Q_barn": 0.171, "natural_abundance_percent": 60.108, "tests_on_radicals": {"with s-like spin": {"all_electron_a_in_HSE06_MHz": 1783, "VASP's_error_percent": {"HSE06": 1, "r²SCAN": -4, "PBEsol": 1}}, "with pure p spin": {"all_electron_a_in_HSE06_MHz": -310, "VASP's_error_percent": {"HSE06": 6, "r²SCAN": 39, "PBEsol": 2}}, "VASP's_error_in_b_in_HSE06_percent": 3}}, "³¹P": {"I": "1/2", "γ/2π_MHz/T": 17.251, "natural_abundance_percent": 100.0, "tests_on_radicals": {"with s-like spin": {"all_electron_a_in_HSE06_MHz": 1159, "VASP's_error_percent": {"HSE06": 2, "r²SCAN": -4, "PBEsol": 3}}, "with pure p spin": {"all_electron_a_in_HSE06_MHz": 131, "VASP's_error_percent": {"HSE06": 14, "r²SCAN": -21, "PBEsol": 31}}, "VASP's_error_in_b_in_HSE06_percent": -1}}}, "about_the_shells": "No symmetry was imposed on the runs. The approximate point group has those of the crystal's operations that keep the nearby atoms within 0.07 Å (0.2 Å in a flexible network, if its bonds match), and the main spins and their couplings within 15%, in HSE06 or on a mesh if one was run. Spins and tensors are averaged over it, since the supercell and its k-point often have less symmetry than the defect. Where they split like nuclei by more than that, the group found is too low. A shell is the nuclei of one element that lie about as far from the defect's middle and whose principal values match within about 5% of the largest, by symmetry or by chance. Its values are their mean, and its place, neighbours and axis are those of one of them. Only the defect's own atoms, those with the most spin and the most strongly coupled are given, and none that lies nearly as close to the defect's image in the next cell. The values are for one frozen structure, whose spin can be gathered on fewer atoms than ESR finds. A real centre that hops or tunnels between like distortions shows their average, and one on another of the host's sites may differ.", "approximate_point_group": "C3v", "shells": [{"nucleus": "⁵¹V", "count": 1, "role": "the defect's own and the one with the most spin in HSE06", "place_Å": "0.00 0.00 0.00", "neighbours": "4 P at 2.41 Å", "spin_on_each_atom": {"HSE06": 2.674, "DD-PBE0": 2.565, "r²SCAN": 2.555, "PBEsol": 2.409, "PBEsol on the mesh": 2.418}, "spin_in_its_sphere_in_HSE06": {"s": 0.024, "p": 0.028, "d": 2.356}, "isotropic_a_MHz": {"HSE06": -54.4, "DD-PBE0": -46.6, "PBEsol": -39.9, "PBEsol on the mesh": -38.0}, "core's_part_of_a_in_HSE06_MHz": -208, "axial_b_MHz": {"HSE06": 12.3, "DD-PBE0": 11.7, "r²SCAN": 10.5, "PBEsol": 10.3, "PBEsol on the mesh": 10.4}, "principal_values_in_HSE06_MHz": [-66.6, -66.6, -29.8], "axis_of_b_in_HSE06": "0.58 -0.58 0.58", "quadrupole_coupling_eQVzz/h_MHz": {"HSE06": 8.16, "DD-PBE0": 7.93, "r²SCAN": 7.47, "PBEsol": 7.3, "PBEsol on the mesh": 7.5}, "η_in_HSE06": 0.0}, {"nucleus": "⁶⁹Ga", "count": 3, "place_Å": "2.82 -2.82 0.07", "from_the_nearest_atom_with_the_most_spin_Å": 3.98, "neighbours": "4 P at 2.33 to 2.37 Å", "spin_on_each_atom": {"HSE06": 0.025, "DD-PBE0": 0.029, "r²SCAN": 0.03, "PBEsol": 0.033, "PBEsol on the mesh": 0.032}, "spin_in_its_sphere_in_HSE06": {"s": 0.012, "p": 0.011, "d": 0.002}, "isotropic_a_MHz": {"HSE06": 64.6, "DD-PBE0": 78.7, "r²SCAN": 81.4, "PBEsol": 91.8, "PBEsol on the mesh": 86.0}, "axial_b_MHz": {"HSE06": 1.76, "DD-PBE0": 1.68, "r²SCAN": 1.89, "PBEsol": 1.45, "PBEsol on the mesh": 1.55}, "principal_values_in_HSE06_MHz": [68.1, 63.0, 62.8], "axis_of_b_in_HSE06": "0.47 -0.47 0.75"}, {"nucleus": "³¹P", "count": 3, "place_Å": "-1.25 -1.46 1.46", "from_the_nearest_atom_with_the_most_spin_Å": 2.41, "neighbours": "3 Ga at 2.33 to 2.34 Å and 1 V at 2.41 Å", "spin_on_each_atom": {"HSE06": 0.009, "DD-PBE0": 0.015, "r²SCAN": 0.011, "PBEsol": 0.021, "PBEsol on the mesh": 0.022}, "spin_in_its_sphere_in_HSE06": {"s": -0.008, "p": -0.035, "d": 0.015}, "isotropic_a_MHz": {"HSE06": -50.1, "DD-PBE0": -47.2, "r²SCAN": -49.7, "PBEsol": -46.5, "PBEsol on the mesh": -45.8}, "axial_b_MHz": {"HSE06": -1.86, "DD-PBE0": -2.33, "r²SCAN": -2.19, "PBEsol": -3.02, "PBEsol on the mesh": -2.96}, "principal_values_in_HSE06_MHz": [-53.8, -48.5, -48.0], "axis_of_b_in_HSE06": "-0.56 -0.59 0.59"}, {"nucleus": "³¹P", "count": 1, "place_Å": "-1.39 1.39 -1.39", "from_the_nearest_atom_with_the_most_spin_Å": 2.41, "neighbours": "3 Ga at 2.33 Å and 1 V at 2.41 Å", "spin_on_each_atom": {"HSE06": 0.007, "DD-PBE0": 0.015, "r²SCAN": 0.013, "PBEsol": 0.024, "PBEsol on the mesh": 0.028}, "spin_in_its_sphere_in_HSE06": {"s": -0.006, "p": -0.029, "d": 0.009}, "isotropic_a_MHz": {"HSE06": -37.8, "DD-PBE0": -35.7, "r²SCAN": -38.3, "PBEsol": -34.1, "PBEsol on the mesh": -34.1}, "axial_b_MHz": {"HSE06": -1.57, "DD-PBE0": -0.99, "r²SCAN": -0.91, "PBEsol": -0.39, "PBEsol on the mesh": 0.13}, "principal_values_in_HSE06_MHz": [-40.9, -36.2, -36.2], "axis_of_b_in_HSE06": "0.58 -0.58 0.58"}, {"nucleus": "⁶⁹Ga", "count": 6, "place_Å": "-2.62 -0.12 2.80", "from_the_nearest_atom_with_the_most_spin_Å": 3.84, "neighbours": "4 P at 2.34 to 2.38 Å", "spin_on_each_atom": {"HSE06": 0.012, "DD-PBE0": 0.014, "r²SCAN": 0.015, "PBEsol": 0.017, "PBEsol on the mesh": 0.016}, "spin_in_its_sphere_in_HSE06": {"s": 0.006, "p": 0.008, "d": -0.001}, "isotropic_a_MHz": {"HSE06": 33.4, "DD-PBE0": 41.1, "r²SCAN": 44.5, "PBEsol": 50.2, "PBEsol on the mesh": 48.2}, "axial_b_MHz": {"HSE06": 1.09, "DD-PBE0": 1.04, "r²SCAN": 1.22, "PBEsol": 0.92, "PBEsol on the mesh": 0.94}, "principal_values_in_HSE06_MHz": [35.6, 32.3, 32.3], "axis_of_b_in_HSE06": "-0.57 0.51 0.64"}, {"nucleus": "³¹P", "count": 3, "place_Å": "4.19 1.27 4.19", "from_the_nearest_atom_with_the_most_spin_Å": 6.06, "neighbours": "4 Ga at 2.35 to 2.36 Å", "spin_on_each_atom": {"HSE06": 0.011, "DD-PBE0": 0.014, "r²SCAN": 0.015, "PBEsol": 0.016, "PBEsol on the mesh": 0.016}, "spin_in_its_sphere_in_HSE06": {"s": 0.002, "p": 0.005}, "isotropic_a_MHz": {"HSE06": 14.3, "DD-PBE0": 19.8, "r²SCAN": 21.4, "PBEsol": 28.0, "PBEsol on the mesh": 25.2}, "axial_b_MHz": {"HSE06": 1.12, "DD-PBE0": 1.26, "r²SCAN": 1.29, "PBEsol": 1.26, "PBEsol on the mesh": 1.35}, "principal_values_in_HSE06_MHz": [16.5, 13.2, 13.1], "axis_of_b_in_HSE06": "0.60 0.53 0.60"}, {"nucleus": "⁶⁹Ga", "count": 3, "place_Å": "-2.67 -0.07 -2.67", "from_the_nearest_atom_with_the_most_spin_Å": 3.78, "neighbours": "4 P at 2.33 to 2.37 Å", "spin_on_each_atom": {"HSE06": 0.008, "DD-PBE0": 0.011, "r²SCAN": 0.011, "PBEsol": 0.013, "PBEsol on the mesh": 0.014}, "spin_in_its_sphere_in_HSE06": {"s": 0.002, "p": 0.002, "d": 0.002}, "isotropic_a_MHz": {"HSE06": 10.3, "DD-PBE0": 14.8, "r²SCAN": 15.0, "PBEsol": 21.1, "PBEsol on the mesh": 23.7}, "axial_b_MHz": {"HSE06": 0.5, "DD-PBE0": 0.58, "r²SCAN": 0.63, "PBEsol": 0.67, "PBEsol on the mesh": 0.58}, "principal_values_in_HSE06_MHz": [11.3, 9.87, 9.63], "axis_of_b_in_HSE06": "0.71 0.07 0.71"}, {"nucleus": "³¹P", "count": 3, "place_Å": "-4.04 4.03 -1.28", "from_the_nearest_atom_with_the_most_spin_Å": 5.85, "neighbours": "4 Ga at 2.35 to 2.36 Å", "spin_on_each_atom": {"HSE06": 0.003, "DD-PBE0": 0.004, "r²SCAN": 0.004, "PBEsol": 0.005, "PBEsol on the mesh": 0.005}, "spin_in_its_sphere_in_HSE06": {"s": 0.001}, "isotropic_a_MHz": {"HSE06": 8.26, "DD-PBE0": 10.7, "r²SCAN": 10.7, "PBEsol": 14.4, "PBEsol on the mesh": 12.3}, "axial_b_MHz": {"HSE06": 0.23, "DD-PBE0": 0.26, "r²SCAN": 0.28, "PBEsol": 0.28, "PBEsol on the mesh": 0.37}, "principal_values_in_HSE06_MHz": [8.73, 8.13, 7.93], "axis_of_b_in_HSE06": "0.47 -0.47 0.75"}], "agreement_between_methods": {"about": "Each is against HSE06. The overlap is 1 − Σ|s − s′|/Σ(|s| + |s′|) over all atoms, and is 1 where their spins are the same. The counts and the mean are over the shells above that have a principal value of 5 MHz or more in HSE06, and the mean is of the changes' sizes, in the principal value whose axis lies nearest to that of HSE06's largest.", "DD-PBE0": {"overlap_of_the_atoms'_spins": 0.96, "shells_with_the_same_sign_of_a": "8 of 8", "same_strongest_shell": true, "mean_change_in_the_largest_principal_value_percent": 21}, "r²SCAN": {"overlap_of_the_atoms'_spins": 0.96, "shells_with_the_same_sign_of_a": "8 of 8", "same_strongest_shell": true, "mean_change_in_the_largest_principal_value_percent": 33}, "PBEsol": {"overlap_of_the_atoms'_spins": 0.91, "shells_with_the_same_sign_of_a": "8 of 8", "same_strongest_shell": true, "mean_change_in_the_largest_principal_value_percent": 48}}, "host_crystal": {"space_group": "F-43m", "primitive_cell_Å": ["2.7260 -2.7260 0.0000", "-2.7260 0.0000 -2.7260", "2.7260 2.7260 0.0000"], "supercell_matrix": [[-3, -6, -3], [-3, 0, 3], [-3, 0, -3]], "nearest_image_Å": 16.4}, "run_times": ["a rough start in PBEsol or PBEsol+U, an HSE06 relaxation, and the couplings in HSE06 and then in the three other methods, and in PBEsol on a mesh, in VASP (216 atoms): 16,979 s on 32 vCPUs (Intel Xeon)."]}